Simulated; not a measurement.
{"formula": "NbTe4", "space_group": "P4/mcc", "property": "Raman spectrum", "method": {"name": "harmonic modes at Γ, from force constants by displacements in r²SCAN+rVV10", "program": "The DFT code, with our own scripts for the modes and their symmetries", "known_error": "In our tests on 8 metals, half of 23 measured Raman lines were met within 2.1%, but three were 13 to 15% off."}, "notes": ["Only a few kinds of bond are examined in naming a mode's motion, so it may also stretch others.", "The lines' areas aren't calculated.", "The k-points can move a metal's low modes far: in our tests a denser mesh raised one by half in one metal, and made a large imaginary one real in another.", "The values leave out spin–orbit coupling.", "The remaining notes are on the crystal's structure and ground state.", "A real form can lie above another if it is made at high pressure or temperature. DFT can also misrank two forms, as r²SCAN puts rutile above anatase, and hcp Co above bcc."], "caution": "Some of these results are doubtful; see the notes after them.", "structure": {"cell": {"a": 6.54, "c": 6.884}, "sites": [["Nb", "2a", 0, 0, 0.25], ["Te", "8m", 0.1424, 0.3258, 0]], "relaxed_in": "r²SCAN+rVV10", "starting_structure": "a calculated one from the Materials Project"}, "values": {"lines_allowed_by_symmetry": 9, "strongest_line_cm-1": null, "strongest_line_percent_of_area": null, "strongest_line_efficiency_1e-9_per_cm_per_sr": null, "total_efficiency_1e-9_per_cm_per_sr": null, "lines": [{"frequency_cm-1": 97, "symmetry": "Eg", "kinetic_energy_and_motion": "Te 90%"}, {"frequency_cm-1": 104, "symmetry": "B1g", "kinetic_energy_and_motion": "Te 100%"}, {"frequency_cm-1": 107, "symmetry": "B2g", "kinetic_energy_and_motion": "Te 100%"}, {"frequency_cm-1": 110, "symmetry": "Eg", "kinetic_energy_and_motion": "Te 94%"}, {"frequency_cm-1": 134, "symmetry": "A1g", "kinetic_energy_and_motion": "Te 100%; stretches Te–Te"}, {"frequency_cm-1": 143, "symmetry": "A1g", "kinetic_energy_and_motion": "Te 100%; stretches Te–Te"}, {"frequency_cm-1": 153, "symmetry": "B2g", "kinetic_energy_and_motion": "Te 100%; stretches Te–Te"}, {"frequency_cm-1": 154, "symmetry": "B1g", "kinetic_energy_and_motion": "Te 100%; stretches Te–Te"}, {"frequency_cm-1": 208, "symmetry": "Eg", "kinetic_energy_and_motion": "Nb 84%, Te 16%; stretches Nb–Te"}], "optical_modes_by_where_symmetry_allows_them": {"Raman": "2A1g + 2B1g + 2B2g + 3Eg", "infrared": "A2u + 4Eu", "neither Raman nor infrared": "A1u + 3A2g + B1u + B2u"}}, "ground_state": {"method": "r²SCAN+rVV10", "program": "dft", "energy_above_hull_meV_per_atom": 18, "magnetic_order": "none"}, "notes_on_the_results": {"notes": ["In r²SCAN+rVV10 the crystal has no gap, so any laser would be in resonance.", "Its harmonic spectrum, by frozen waves, has a mode of 71i cm⁻¹ at A, so the crystal may distort at 0 K, and all of this is for the undistorted structure.", "The remaining notes are on the crystal's structure and ground state.", "The crystal lies 18 meV per atom above another structure of this formula, one from the Materials Project in space group P4/ncc."]}, "run_times": {"this_property": ["r²SCAN+rVV10 finite-difference Γ-point phonons with their ground state (10 atoms, 320 k-points): 3.4 min on 16 vCPUs (AMD EPYC)."]}}